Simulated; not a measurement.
{"formula": "Ti3Fe20B6", "space_group": "Fm-3m", "property": "electric field gradients and quadrupole couplings", "method": {"name": "r²SCAN", "program": "dft", "known_error": "In our tests on 74 crystals, none a known magnet or with a U, 83 quadrupole couplings lay typically 10% from the measured ones, but small ones can be far off, and in four salts with nearly degenerate d orbitals Fe's Mössbauer splittings were mostly 1.6 to 3 times too large."}, "notes": ["The gradients are for atoms at rest. Vzz is the tensor's principal value of largest size. A coupling is the size of eQVzz/h, for the isotope's tabulated quadrupole moment Q (Stone, IAEA, INDC(NDS)-0833, 2021). A site's number counts its element's sites in the structure's order.", "The gradients are those of the magnetic state, whose order, uneven filling of the orbitals or slight distortion can give a site a gradient or an asymmetry that the structure's symmetry forbids. Where it makes a site's atoms differ, the largest is given. An NQR line leaves out the hyperfine field of that order, which would split it.", "The remaining notes are on the crystal's structure and ground state.", "r²SCAN puts the magnetic metals Cr, Fe and Co too low in energy beside many of their compounds, so one that has been made can seem unstable, most of all where that element is among its competing phases.", "r²SCAN can give a metal moments that are too large, or that the real one lacks, and can choose the wrong order."], "caution": "Some of these results are doubtful; see the notes after them.", "values": {"sites": {"Ti1": {"Vzz_1e21_V_per_m2": 0.0}, "Ti2": {"Vzz_1e21_V_per_m2": 0.0}, "Fe1": {"Vzz_1e21_V_per_m2": 3.71, "asymmetry": 0.0}, "Fe2": {"Vzz_1e21_V_per_m2": 2.77, "asymmetry": 0.06}, "B": {"Vzz_1e21_V_per_m2": 0.34, "asymmetry": 0.0, "Vzz_axis": "along ⟨100⟩", "isotope": "11B", "quadrupole_coupling_size_MHz": 0.335, "highest_NQR_line_MHz": 0.168}}}, "structure": {"cell": {"a": 10.73}, "sites": [["Ti", "4a", 0, 0, 0], ["Ti", "8c", 0.25, 0.25, 0.25], ["Fe", "32f", 0.3845, 0.3845, 0.3845], ["Fe", "48h", 0, 0.1738, 0.1738], ["B", "24e", 0.2704, 0, 0]], "relaxed_in": "r²SCAN", "starting_structure": "a guess, made by putting other elements into a known structure and scaling its cell"}, "ground_state": {"method": "r²SCAN", "program": "dft", "energy_above_hull_meV_per_atom": 112, "magnetic_order": "ferrimagnetic"}, "notes_on_the_results": {"notes": ["Among the atoms of B, Vzz lies along 3 different directions.", "By Löwdin's projections, B's p orbital along the axis of Vzz holds 1.01 electrons, and the two across it 1.04 each on average. These counts move charge from anions to cations, so they compare only between sites with like neighbours, and to about 0.03 electron. In our tests an imbalance of under 0.2 electron followed the gradient poorly.", "At Fe1 and Fe2, a coarser mesh of k-points may change the gradient by up to a quarter, or by 0.04 × 10²¹ V/m² where it is small."]}, "run_times": {"this_property": ["r²SCAN single point with electric field gradients, 2 runs (29 atoms, spin-polarised): 61 s (6×6×6 k-mesh) and 62 s (7×7×7 k-mesh) on 16 vCPUs (Intel Xeon).", "r²SCAN single point (29 atoms, 7×7×7 k-mesh, spin-polarised): 96 s on 16 vCPUs (Intel Xeon).", "Together these used 58 vCPU-minutes."]}}